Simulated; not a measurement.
{"formula": "LaY3P4", "space_group": "Cmmm", "property": "orbital make-up of the electronic states", "method": {"name": "r²SCAN, with Löwdin's projections of the states", "program": "our DFT code", "known_error": "In our tests on 61 crystals, our DFT code and VASP agreed within 0.05 eV on a centre and 1 point on a share nine times in ten, but another choice of orbitals often changes a share by 10 to 60% of itself, and typically moves a centre by 0.1 eV, or by 0.3 for an early metal's d and 0.7 for a metal's p."}, "notes": ["Our DFT code projects the states on free atoms' orbitals, made orthogonal by Löwdin's method, and our own script averages over energy, so counts and shares are approximate.", "A shell's centre is the mean energy of the middle 80% of its filled states, over all its element's atoms, and its marks are the means around their 10% and 90% points. Its count includes its share of the bonds, so a formally empty shell has one too.", "Energies are from the Fermi level, and states are counted down to −12 eV, or −17 for La 5d, Y 4d and P 3p. A shell may have gaps between its marks, so its centre is a mean and needn't be a level. Weight in a distant band can pull a mark far out, and the centre too.", "Densities of states are of both spins, and are converged to about 5%, except beside narrow peaks and in dips. Those at the Fermi level are averaged over about 0.1 eV, so beside a steep edge they take in its tail.", "The rest of the states lies in shells that aren't named, such as most elements' outer s, or in no orbital, as between the atoms. Most metals' empty p shells aren't projected on, so their neighbours' counts and shares take in part of that weight.", "The d shells of La and Y are wide enough to take in part of the neighbours' states, so their weight in the filled states and at the Fermi level can be too high.", "The f shell of La is empty in the free atom, so its count is mixed in from other states, and its weight in the filled states and at the Fermi level depends much on the projection."], "structure": {"cell": {"a": 8.181, "b": 11.565, "c": 4.09}, "sites": [["La", "2a", 0, 0, 0], ["Y", "2b", 0.5, 0, 0], ["Y", "4f", 0.25, 0.25, 0.5], ["P", "4h", 0.2594, 0, 0.5], ["P", "4i", 0, 0.2545, 0]], "relaxed_in": "r²SCAN", "starting_structure": "a calculated one from the Alexandria database"}, "values": {"filled_shells": {"La 5d": {"electrons_per_atom": 2.0, "centre_eV": null, "lower_mark_eV": null, "upper_mark_eV": -1.2}, "La 4f": {"electrons_per_atom": 0.2, "centre_eV": -1.48, "lower_mark_eV": -4.8, "upper_mark_eV": -0.6}, "Y 4d": {"electrons_per_atom": 1.9, "centre_eV": null, "lower_mark_eV": null, "upper_mark_eV": -1.1}, "P 3p": {"electrons_per_atom": 4.0, "centre_eV": -1.99, "lower_mark_eV": -3.3, "upper_mark_eV": -1.0}}, "states_at_the_fermi_level_per_eV_per_atom": 0.064, "mean_states_per_eV_per_atom_in_ranges_from_the_fermi_level": {"−1.5 to 0 eV": 0.52, "−0.3 to 0 eV": 0.061, "0 to 0.3 eV": 0.055, "0 to 1.5 eV": 0.17}, "shares_at_the_fermi_level_percent": {"P 3p": 48, "Y 4d": 33, "La 5d": 13, "La 4f": 4, "the rest": 3}, "states_at_the_fermi_level_per_eV_per_atom_of_its_element": {"La 5d": 0.065, "La 4f": 0.018, "Y 4d": 0.056, "P 3p": 0.062}}, "ground_state": {"method": "r²SCAN", "program": "our DFT code", "energy_above_hull_meV_per_atom": 21, "magnetic_order": "none"}, "notes_on_the_results": {"notes": ["Part of La 5d lies far down, among the s bands, which pull its lower mark down to −9.1 eV, and can pull its centre too, which comes out at −2.82 eV, so neither is given as a value.", "Part of Y 4d lies far down, among the s bands, which pull its lower mark down to −8.8 eV, and can pull its centre too, which comes out at −2.66 eV, so neither is given as a value.", "Within 1.5 eV of the Fermi level the density of states, per eV and atom and averaged over about 0.1 eV, is highest (1.29) at the lower end of that range. Within 1.5 eV of the Fermi level it is lowest (0.045) at +0.05 eV."]}, "run_times": {"this_property": ["Our DFT code, r²SCAN single point with density of states (8 atoms, 324 k-points, 1,600-point k-mesh for the density of states): 21 s on 16 vCPUs (AMD EPYC)."]}}